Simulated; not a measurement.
{"formula": "Ti2In2N", "space_group": "R-3m", "property": "surface energy and work function", "of": {"face": "(0 0 0 1)", "termination": "In, with Ti at 2.34 Å beneath it as cut"}, "method": {"name": "r²SCAN on a slab", "program": "dft", "known_error": "In our r²SCAN tests, work functions were 0.2 eV too low on average and up to 0.7 (37 faces of 16 crystals), and five elements' mean surface energies within 21% of measurement; compounds' are untested."}, "notes": ["The surface stress is rough: in our test on one face of a metal, it went from 0.8 to 1.9 N/m with the mesh and the thickness.", "The cut breaks 11.7 In–In (2.81 Å) bonds per nm², for the two new faces together.", "The slab is bare and stoichiometric. A learned potential (PET-OMat) chose its cut and starting positions, from which r²SCAN relaxed it. A reconstruction may have been missed, and no other thickness was tried."], "structure": {"cell": {"a": 3.143, "c": 28.895}, "sites": [["Ti", "6c", 0, 0, 0.2964], ["In", "6c", 0, 0, 0.4513], ["N", "3a", 0, 0, 0]], "relaxed_in": "r²SCAN", "starting_structure": "a calculated one from the Alexandria database", "slab": {"atoms": 10, "thickness_A": 19.3, "surface_cell": {"a": 3.14, "b": 3.14, "gamma": 120.0}}}, "values": {"surface_energy_J_per_m2": 0.8, "work_function_eV": 3.97, "tensile_surface_stress_averaged_over_directions_N_per_m": 2.7, "outer_atoms_move_out_from_slab_middle_A": {"In": 0.06}}, "ground_state": {"method": "r²SCAN", "program": "dft", "energy_above_hull_meV_per_atom": 35, "magnetic_order": "none"}, "run_times": {"this_property": ["The learned potential PET-OMat, first guess at the structure, which DFT may not use (5 atoms): 6 s on 4 vCPUs (AMD EPYC).", "The learned potential PET-OMat, screening and relaxations of candidate slabs, 3 runs (at most 112 atoms): from 58 s (1 face) to 2.9 min (14 faces) on 16 vCPUs (AMD EPYC), summing to 5.4 min.", "r²SCAN relaxation in a fixed cell (10 atoms, 144 k-points, cell with vacuum, 5 steps): 21 s on 4 vCPUs (AMD EPYC).", "r²SCAN single point, 2 runs: 19 s (10 atoms, 324 k-points, cell with vacuum) and 21 s (5 atoms, 2,268 k-points) on 4 vCPUs (Intel Xeon).", "r²SCAN relaxation in a fixed cell, 3 runs (cell with vacuum): from 43 s (30 atoms, 48 k-points, 6 steps) to 2.6 min (60 atoms, 24 k-points, 7 steps) on 16 vCPUs (AMD EPYC), summing to 4.7 min.", "r²SCAN single point, 4 runs: from 40 s (10 atoms, 1,296 k-points) to 1.9 min (30 atoms, 108 k-points, cell with vacuum) on 16 vCPUs (AMD EPYC), summing to 5.5 min.", "r²SCAN single point, 2 runs (5 atoms): 58 s (2,808 k-points) and 64 s (2,592 k-points) on 4 vCPUs (AMD EPYC).", "Together these used 4.4 vCPU-hours.", "These runs were for 4 cuts of its faces together."]}}